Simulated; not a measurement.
{"film": "amorphous Ge₂As₃Se₅", "guest": "Rh", "method": "Plane-wave PAW DFT in our DFT code, at Γ, in fixed periodic cells with one added atom of the guest. Many starts were proposed by a learned potential, and r²SCAN found every structure here, with a cutoff of 330 eV, coarse grids and a held total spin. Energies are single points at those structures, with a free spin and the program's search for lower electronic states, in r²SCAN, r²SCAN+rVV10 and PBEsol at 570 eV, and in HSE06 and DD-PBE0 at 510 eV. (The cutoffs are smooth, and the program's warnings quote their upper ends, 10% higher.) Another method may prefer another site, spin or path than r²SCAN's. DD-PBE0 is PBE0 with 1/ε∞ of exact exchange, here 0.14. A full shell with a wide gap was tested for a magnetic state only in r²SCAN. There is no spin–orbit coupling, and no thermal or zero-point term. A cell's highest filled and lowest empty Kohn–Sham levels are given where they lie at the guest, shifted for its images, which can put them outside the gap.", "cells": "The film is modelled by 6 periodic cells, with no surface, which were chosen from 10 for a low energy and a wide gap. First a learned NEP potential quenched them from the melt at a median rate of about 0.5 K/ps under 0.3 GPa, and the learned PET-MAD-S 1.6 annealed those. r²SCAN, in an earlier build of our DFT code, then aged each by keeping whichever of over 100 local disturbances lowered it, and r²SCAN+rVV10 relaxed it to zero stress. This record uses 2 of them.", "check_against_measurements": "We found no measured energy of solution or charge level to check these against. In As₂Se₃, cells with Cu, Ag or Au are stablest at −1 at mid-gap, while tracers of all three drift as about +1 in the real glass. In HSE06, +1 lies under 0.1 eV higher (4% of the gap or less). The guest's Bader charge is nearly the same at both, so the glass holds the two further electrons. Ten ions' bonds in silica, two silicate glasses and As₂Se₃ were a mean of 3.7% from those in X-ray absorption, and mostly too long, which missed our mark of 3%. The measured ions have compensating charges nearby, which these lack, and six are in a glass of another composition.", "known_errors": "Cells scatter by a median 0.14 eV, and in 10 trials another seed's first search moved the stablest energy by a mean of 0.15 eV (each about 6% of a typical one), and at worst by 0.65 eV. In cells four times as large, 9 energies at charge +1 moved by a mean of 0.02 eV (about 1%), 16 at +2 by 0.10 eV (2%), and 10 at higher charges by 0.25 eV (5%), and at worst by 0.53 eV. About a tenth of charged sites have a potential that is centred away from the guest, and can be further off. VASP's r²SCAN, at the same structures, differed from 21 energies of solution by a mean of 0.04 eV (1.5%). A search twice as hard found a site over 0.1 eV lower for 16 of 81 charges, and ended that much higher for 3. Real films have rarer and deeper sites, and other defects, than a few small cells do, and their density may differ.", "film_alone": {"atoms_in_a_cell": {"As": 30, "Ge": 20, "Se": 50}, "density_g_per_cm3": 4.48, "r²SCAN_permittivity_at_Γ_as_a_median_of_three_cells": {"static": 9.21, "optical": 6.99}, "gap_at_Γ_eV": {"r²SCAN": 1.32, "r²SCAN+rVV10": 1.31, "PBEsol": 1.06, "HSE06": 1.78, "DD-PBE0": 1.85}, "flaws_summed_over_these_cells": {"As with 4 bonds": 1, "Ge with 3 bonds": 2, "Ge with 2 bonds": 2, "Se with 3 bonds": 3, "Se with 1 bonds": 2}}, "definitions": "An energy of solution is that of moving one atom from its own crystal (fcc Rh, relaxed in each semilocal method on a dense mesh), or from the vacuum, to the lowest site found in a cell. Any electrons go to or from the middle of that method's gap. A real contact sets another Fermi level, and each eV higher adds the charge × 1 eV, so a negative energy needn't mean that the metal dissolves. A charge is the whole cell's, and needn't be the guest's oxidation state. Its images are corrected by Kumagai and Oba's scheme. Charges from −1 to +3 were tried. A learned potential relaxed over 100 starts in a cell, in its voids and its bonds, and at each charge r²SCAN relaxed the lowest few and some others. The guest replaces no atom, so a slow reaction with the film could end lower. A charge has values only if r²SCAN leaves no loose electron, hole or spin in the film in at least half of the cells, though the film's own bonds may take up or give a pair of electrons. A level under 0 or over the gap lies in a band. Two of the film's atoms count as bonded up to 0.33 Å over their covalent radii's sum, unless both are Si, Ge, B or P and they share two or more N, O or C neighbours. A bond is listed as broken or made only if their distance also changes by over 0.5 Å, and a metal's contacts with metals, Si or Ge aren't listed.", "stablest_charge_at_mid-gap": {"r²SCAN": "−1", "r²SCAN+rVV10": "−1", "PBEsol": "−1", "HSE06": "+1", "DD-PBE0": "−1"}, "its_mean_energy_of_solution_eV": {"from_its_crystal": {"r²SCAN": -0.19, "r²SCAN+rVV10": -0.21, "PBEsol": -0.39}, "from_the_free_atom": {"r²SCAN": -5.6, "r²SCAN+rVV10": -6.0, "PBEsol": -7.07, "HSE06": -4.87, "DD-PBE0": -5.27}}, "references'_moments_μB": {"the_free_atom": 3.0}, "mean_charge_levels_over_the_valence_edge_eV": {"r²SCAN": {"+3/+1": -0.13, "+1/−1": 0.65}, "r²SCAN+rVV10": {"+3/+1": -0.14, "+1/−1": 0.63}, "PBEsol": {"+3/+1": -0.13, "+1/−1": 0.44}, "HSE06": {"+3/+1": 0.14, "+1/−1": 0.91}, "DD-PBE0": {"+3/+1": 0.17, "+1/−1": 0.91}}, "methods_agree_on": {"the_stablest_charge": false, "the_sign_from_its_crystal": true, "the_sign_from_the_free_atom": true}, "by_charge": {"−1": {"mean_from_its_crystal_eV": {"r²SCAN": -0.19, "r²SCAN+rVV10": -0.21, "PBEsol": -0.39}, "mean_from_the_free_atom_eV": {"r²SCAN": -5.6, "r²SCAN+rVV10": -6.0, "PBEsol": -7.07, "HSE06": -4.83, "DD-PBE0": -5.27}, "r²SCAN_lowest_sites": {"cell 1": {"from_its_crystal_eV": -0.05, "charge_correction_in_that_eV": 0.16, "film's_bonds_changed": {"broken": {"As–Se": 1, "As–As": 1}}, "neighbours_Å": "Se 2.44, Se 2.47, As 2.48, Se 2.53, Se 2.55, As 2.64", "guest's_Bader_charge_e": 0.15, "cell's_moment_μB": 0, "atoms_within_3.6_Å_of_the_guest_xyz": "Se 0.99 -2.23 0.09; Se -0.49 -0.15 2.42; As -2.32 -0.59 -0.65; Se -0.68 -0.39 -2.40; Se -0.67 2.46 0.01; As 2.47 0.33 -0.86; Ge 0.00 -2.51 2.16; As 1.52 2.89 0.76"}, "cell 2": {"from_its_crystal_eV": -0.33, "charge_correction_in_that_eV": 0.2, "film's_bonds_changed": {"broken": {"As–As": 1, "As–Se": 2}, "made": {"As–Se": 1}}, "neighbours_Å": "As 2.37, Se 2.43, As 2.54, As 2.57, Se 2.59, As 2.65, Ge 3.07", "guest's_Bader_charge_e": -0.03, "cell's_moment_μB": 0, "highest_filled_level": {"over_the_film's_valence_edge_eV": 0.62, "share_on_the_guest": 0.06}, "atoms_within_3.6_Å_of_the_guest_xyz": "As 2.11 -0.56 0.94; Se 0.93 1.96 -1.10; As 0.12 -1.40 -2.12; As -0.25 1.69 1.91; Se 0.26 -1.98 1.65; As -2.56 -0.69 -0.13; Ge -1.14 -0.33 2.83; As -1.55 0.07 -3.10"}}}, "0": {"mean_from_its_crystal_eV": {"r²SCAN": -0.07, "r²SCAN+rVV10": -0.08, "PBEsol": -0.18}, "mean_from_the_free_atom_eV": {"r²SCAN": -5.47, "r²SCAN+rVV10": -5.86, "PBEsol": -6.85, "HSE06": -4.74, "DD-PBE0": -5.13}, "r²SCAN_lowest_sites": {"cell 1": {"film's_bonds_changed": {"broken": {"As–Se": 2, "As–As": 1}, "made": {"As–Se": 1}}, "neighbours_Å": "Ge 2.45, As 2.49, Se 2.49, Se 2.51, Se 2.53, Se 2.57", "guest's_Bader_charge_e": 0.11, "cell's_moment_μB": 1.0, "guest's_Hirshfeld_moment_μB": 0.06, "atoms_within_3.6_Å_of_the_guest_xyz": "Ge -1.09 2.19 -0.10; As 1.42 -1.92 -0.68; Se -2.14 -1.13 -0.60; Se 2.17 0.81 0.96; Se 0.60 0.74 -2.34; Se -0.91 -1.15 2.11; Ge -0.66 -3.02 -1.22"}, "cell 2": {"from_its_crystal_eV": -0.21, "film's_bonds_changed": {"broken": {"As–As": 1, "As–Se": 2}, "made": {"As–Se": 1}}, "neighbours_Å": "As 2.39, Se 2.41, As 2.53, As 2.53, Se 2.58, As 2.72, Ge 3.01", "guest's_Bader_charge_e": -0.04, "cell's_moment_μB": 1.0, "guest's_Hirshfeld_moment_μB": 0.02, "lowest_empty_level": {"over_the_film's_valence_edge_eV": 0.47, "share_on_the_guest": 0.07}, "atoms_within_3.6_Å_of_the_guest_xyz": "As 2.12 -0.56 0.96; Se 0.84 2.00 -1.07; As -0.27 1.74 1.82; As 0.13 -1.24 -2.20; Se 0.26 -1.98 1.64; As -2.62 -0.71 -0.18; Ge -1.16 -0.31 2.76; As -1.61 0.17 -3.21"}}}, "+1": {"mean_from_its_crystal_eV": {"r²SCAN": -0.17, "r²SCAN+rVV10": -0.16, "PBEsol": -0.22}, "mean_from_the_free_atom_eV": {"r²SCAN": -5.57, "r²SCAN+rVV10": -5.95, "PBEsol": -6.89, "HSE06": -4.87, "DD-PBE0": -5.25}, "r²SCAN_lowest_sites": {"cell 1": {"from_its_crystal_eV": -0.23, "charge_correction_in_that_eV": 0.13, "film's_bonds_changed": {"broken": {"As–Ge": 1}}, "neighbours_Å": "Ge 2.36, As 2.38, Se 2.50, Se 2.52, Se 2.79, Ge 2.81", "guest's_Bader_charge_e": -0.07, "cell's_moment_μB": 0, "atoms_within_3.6_Å_of_the_guest_xyz": "Ge -2.31 -0.29 0.40; As 0.25 0.64 2.28; Se -0.64 2.40 -0.32; Se 0.84 -2.30 0.62; Se -0.34 -1.57 -2.28; Ge 1.40 1.44 -1.96"}, "cell 2": {"from_its_crystal_eV": -0.1, "charge_correction_in_that_eV": 0.12, "film's_bonds_changed": {"broken": {"As–As": 1}}, "neighbours_Å": "As 2.35, As 2.41, As 2.44, Se 2.46, Se 2.66", "guest's_Bader_charge_e": -0.01, "cell's_moment_μB": 0, "atoms_within_3.6_Å_of_the_guest_xyz": "As -2.18 0.30 -0.84; As 0.16 2.09 1.19; As 0.83 1.38 -1.83; Se 0.26 -2.16 -1.15; Se 1.98 -0.62 1.67; As 3.42 0.56 -0.06; As 2.16 2.73 -0.21"}}}, "+2": {"mean_from_its_crystal_eV": {"r²SCAN": 0.72, "r²SCAN+rVV10": 0.73, "PBEsol": 0.51}, "mean_from_the_free_atom_eV": {"r²SCAN": -4.68, "r²SCAN+rVV10": -5.06, "PBEsol": -6.16, "HSE06": -4.03, "DD-PBE0": -4.39}, "r²SCAN_lowest_sites": {"cell 1": {"from_its_crystal_eV": 0.44, "charge_correction_in_that_eV": 0.41, "film's_bonds_changed": {"broken": {"As–Se": 1, "Ge–Se": 1}, "made": {"As–Se": 1, "Ge–Se": 1}}, "neighbours_Å": "Ge 2.42, Se 2.51, Se 2.51, Se 2.54, Se 2.64, Se 2.65", "guest's_Bader_charge_e": 0.18, "cell's_moment_μB": 1.0, "guest's_Hirshfeld_moment_μB": 0.45, "highest_filled_level": {"over_the_film's_valence_edge_eV": -0.07, "share_on_the_guest": 0.26}, "atoms_within_3.6_Å_of_the_guest_xyz": "Ge 1.78 1.59 0.40; Se -0.65 0.66 2.34; Se -2.22 -1.12 0.36; Se 0.85 -0.75 -2.28; Se -1.24 1.99 -1.22; Se 1.33 -2.15 0.79; Ge -1.31 -1.74 2.68; Ge -0.26 1.13 -3.28"}, "cell 2": {"from_its_crystal_eV": 1.0, "charge_correction_in_that_eV": 0.42, "film's_bonds_changed": {"broken": {"As–As": 1, "As–Se": 1}, "made": {"As–Se": 1}}, "neighbours_Å": "As 2.44, As 2.45, Se 2.46, Se 2.50, As 2.56, As 2.65, Ge 3.03", "guest's_Bader_charge_e": -0.03, "cell's_moment_μB": 1.0, "atoms_within_3.6_Å_of_the_guest_xyz": "As 2.17 -0.44 1.01; As -0.28 1.81 1.62; Se 0.97 1.67 -1.53; Se 0.26 -1.80 1.71; As 0.48 -0.55 -2.45; As -2.57 -0.62 -0.18; Ge -1.19 -0.12 2.78"}}}, "+3": {"mean_from_its_crystal_eV": {"r²SCAN": 1.42, "r²SCAN+rVV10": 1.43, "PBEsol": 1.11}, "mean_from_the_free_atom_eV": {"r²SCAN": -3.98, "r²SCAN+rVV10": -4.36, "PBEsol": -5.57, "HSE06": -3.37, "DD-PBE0": -3.74}, "r²SCAN_lowest_sites": {"cell 1": {"from_its_crystal_eV": 1.08, "charge_correction_in_that_eV": 1.02, "film's_bonds_changed": {"broken": {"As–Se": 1, "Ge–Se": 1}, "made": {"As–Se": 1, "Ge–Se": 1}}, "neighbours_Å": "Ge 2.47, Se 2.52, Se 2.52, Se 2.52, Se 2.53, Se 2.56", "guest's_Bader_charge_e": 0.22, "cell's_moment_μB": 0, "lowest_empty_level": {"over_the_film's_valence_edge_eV": 0.02, "share_on_the_guest": 0.25}, "atoms_within_3.6_Å_of_the_guest_xyz": "Ge 1.76 1.68 0.41; Se -1.19 1.91 -1.13; Se -0.73 0.73 2.30; Se -2.25 -1.09 0.36; Se 0.83 -0.71 -2.28; Se 1.51 -1.95 0.69; Ge -1.44 -1.64 2.73; Ge -0.26 1.17 -3.30"}, "cell 2": {"from_its_crystal_eV": 1.76, "charge_correction_in_that_eV": 0.94, "film's_bonds_changed": {"broken": {"As–As": 1, "As–Se": 2}, "made": {"As–Se": 2, "Ge–Se": 1}}, "neighbours_Å": "As 2.44, As 2.44, Se 2.46, Se 2.50, As 2.55, As 2.65, Ge 3.04", "guest's_Bader_charge_e": -0.02, "cell's_moment_μB": 0, "atoms_within_3.6_Å_of_the_guest_xyz": "As 2.17 -0.46 1.00; As -0.26 1.78 1.65; Se 0.94 1.71 -1.51; Se 0.27 -1.82 1.69; As 0.46 -0.51 -2.45; As -2.57 -0.62 -0.14; Ge -1.16 -0.14 2.81"}}}}, "doubts": ["Some of these results are doubtful; see the notes after them."], "notes_on_the_results": {"doubts": ["No lower charge than the stablest was tried.", "At charge −1 in cell 1, the guest binds to or undoes a flaw of the cell's own (As with 4 bonds, Se with 1 bonds), which may hold some of the charge, and may be rarer in a real film.", "At charge −1 in cell 2, the guest binds to or undoes a flaw of the cell's own (Se with 1 bonds), which may hold some of the charge, and may be rarer in a real film.", "At charge −1 in cell 2, the film ends 0.20 eV lower in r²SCAN once the guest is taken out again, and that gain isn't counted.", "At charge 0 in cell 1, in r²SCAN, r²SCAN+rVV10, PBEsol, HSE06 and DD-PBE0, much of the spin lies in the film, away from the guest.", "At charge 0 in cell 1, the guest binds to or undoes a flaw of the cell's own (As with 4 bonds, Ge with 2 bonds, Se with 1 bonds), which may hold some of the charge, and may be rarer in a real film.", "At charge 0 in cell 1, the film ends 0.30 eV lower in r²SCAN once the guest is taken out again, and that gain isn't counted.", "At charge 0 in cell 2, the guest binds to or undoes a flaw of the cell's own (Se with 1 bonds), which may hold some of the charge, and may be rarer in a real film.", "At charge 0 in cell 2, the film ends 0.20 eV lower in r²SCAN once the guest is taken out again, and that gain isn't counted.", "At charge +1 in cell 1, the guest binds to or undoes a flaw of the cell's own (Ge with 2 bonds, Se with 1 bonds), which may hold some of the charge, and may be rarer in a real film.", "At charge +2 in cell 1, the guest binds to or undoes a flaw of the cell's own (Ge with 2 bonds, Ge with 3 bonds, Se with 3 bonds), which may hold some of the charge, and may be rarer in a real film.", "At charge +2 in cell 2, in r²SCAN, r²SCAN+rVV10, PBEsol, HSE06 and DD-PBE0, a hole lies in the film, or in a new bond between its anions.", "At charge +2 in cell 2, the program questions the state or energy in r²SCAN, r²SCAN+rVV10 and PBEsol (unconfirmed_state).", "At charge +2 in cell 2, the guest binds to or undoes a flaw of the cell's own (Se with 1 bonds, Se with 3 bonds), which may hold some of the charge, and may be rarer in a real film.", "At charge +2 in cell 2, the film ends 0.20 eV lower in r²SCAN once the guest is taken out again, and that gain isn't counted.", "At charge +3 in cell 1, the guest binds to or undoes a flaw of the cell's own (Ge with 2 bonds, Ge with 3 bonds, Se with 3 bonds), which may hold some of the charge, and may be rarer in a real film.", "At charge +3 in cell 2, the guest binds to or undoes a flaw of the cell's own (Ge with 3 bonds, Se with 1 bonds, Se with 3 bonds), which may hold some of the charge, and may be rarer in a real film.", "At charge +3 in cell 2, the film ends 0.21 eV lower in r²SCAN once the guest is taken out again, and that gain isn't counted."]}, "run_times": ["the guest's starting places, by geometry alone, 2 runs: 7 to 8 s each on 4 vCPUs (AMD EPYC 9755).", "relaxations with a learned potential, and not DFT, 20 runs (101 atoms): 2 to 16 s each on one shared H100.", "relaxations at each charge, in r²SCAN at the searches' cutoff, in our DFT code, 2 runs (101 atoms): 336 to 351 s each on one H100.", "single points in r²SCAN, then r²SCAN+rVV10, then PBEsol, with the search for lower states, in our DFT code, 12 runs (100 to 101 atoms): 223 to 1,571 s each on 8 vCPUs (AMD EPYC, AMD EPYC 9755, Intel Xeon).", "single points in HSE06, then DD-PBE0, with the search for lower states, in our DFT code, 2 runs (100 atoms): 1,172 to 3,849 s each on 16 vCPUs (AMD EPYC, Intel Xeon).", "single points in HSE06, then DD-PBE0, with the search for lower states, in our DFT code, 10 runs (101 atoms): 41 to 84 s each on one H100.", "relaxations of the film with the guest taken out, in r²SCAN at the searches' cutoff, in our DFT code, 2 runs (100 atoms): 1,590 to 1,814 s each on 4 vCPUs (AMD EPYC 9755).", "single points in r²SCAN, with the search for lower states, in our DFT code, 2 runs (100 atoms): 155 to 642 s each on 8 vCPUs (AMD EPYC 9755).", "the free atom in r²SCAN, in our DFT code (1 atoms): 34 s on 8 vCPUs (AMD EPYC).", "the free atom in r²SCAN+rVV10, in our DFT code (1 atoms): 91 s on 8 vCPUs (Intel Xeon).", "the free atom in PBEsol, in our DFT code (1 atoms): 21 s on 8 vCPUs (AMD EPYC).", "the free atom in HSE06, in our DFT code (1 atoms): 59 s on 8 vCPUs (Intel Xeon).", "the free atom in DD-PBE0, in our DFT code (1 atoms): 31 s on 8 vCPUs (AMD EPYC 9755).", "the guest's own crystal, relaxed in r²SCAN, in our DFT code (1 atoms): 12 s on 8 vCPUs (AMD EPYC).", "the guest's own crystal, relaxed in r²SCAN+rVV10, in our DFT code (1 atoms): 25 s on 8 vCPUs (Intel Xeon).", "the guest's own crystal, relaxed in PBEsol, in our DFT code (1 atoms): 13 s on 8 vCPUs (AMD EPYC)."]}